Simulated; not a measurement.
{"formula": "BaBeF4", "space_group": "Pnma", "property": "dielectric response", "method": {"name": "r²SCAN perturbation theory, at 0 K", "program": "dft", "known_error": "In our tests against measurements, in r²SCAN, electronic permittivities of main-group and closed-shell compounds were typically 4% too high (65 crystals)."}, "notes": ["The indices and the reflectance, at normal incidence, hold well below the gap and above the vibrations, and the polarisability is by Clausius and Mossotti's relation. A single permittivity is a mean over directions, and the single index and the reflectance follow from the mean electronic permittivity. The principal indices are listed lowest first, and the birefringence is their spread.", "Tensors have x along a and y in the plane of a and b, and a Born tensor is that of the atom at its site's listed position, with a row for each direction of the field. An element's sites are numbered in the structure's order.", "The listed frequencies are harmonic, at Γ and transverse, with each degenerate set given once. Stability away from Γ wasn't calculated.", "The remaining notes are on the crystal's structure and ground state.", "The gap of a halide in r²SCAN is typically 25 to 35% too narrow, by our tests."], "caution": "Some of these results are doubtful; see the notes after them.", "values": {"static_permittivity": null, "electronic_permittivity": 2.21, "ionic_permittivity": null, "refractive_index": 1.49, "principal_refractive_indices": [1.476, 1.489, 1.49], "birefringence": 0.014, "reflectance_below_the_gap": 0.038, "electronic_polarisability_Å3_per_formula_unit": 5.63, "static_permittivity_tensor": null, "electronic_permittivity_tensor": [[2.22, 0, 0], [0, 2.18, 0], [0, 0, 2.22]], "born_charges_e": [{"site": "Ba", "mean": 2.64, "tensor": [[2.69, 0, 0.04], [0, 2.49, 0], [0.02, 0, 2.73]]}, {"site": "Be", "mean": 1.8, "tensor": [[1.88, 0, 0], [0, 1.77, 0], [-0.02, 0, 1.75]]}, {"site": "F1", "mean": -1.09, "tensor": [[-0.97, 0, 0.22], [0, -0.98, 0], [0.21, 0, -1.34]]}, {"site": "F2", "mean": -1.09, "tensor": [[-1.35, 0, 0.28], [0, -0.92, 0], [0.27, 0, -1.01]]}, {"site": "F3", "mean": -1.12, "tensor": [[-1.13, 0, 0], [-0.01, -1.18, 0.06], [0.01, 0.07, -1.06]]}], "infrared_active_frequencies_cm-1": [21, 89, 116, 118, 126, 137, 147, 158, 178, 180, 210, 256, 286, 290, 366, 375, 393, 406, 407, 567, 572, 778, 802, 805, 870, 941], "permittivity_that_each_adds": null, "other_optical_frequencies_cm-1": [35, 41, 42, 65, 67, 78, 98, 100, 101, 103, 117, 134, 139, 139, 145, 147, 157, 158, 161, 161, 193, 194, 263, 263, 281, 283, 294, 363, 386, 388, 391, 392, 406, 428, 572, 574, 778, 795, 796, 820, 848, 854, 873], "highest_polar_longitudinal_frequency_cm-1": 950}, "measured": ["Measured on BeBaF4 (phase not stated): refractive index 1.456 (at 589 nm, middle principal value).", "Measured on BeBaF4 (phase not stated): refractive index 1.461 (at 589 nm, greatest principal value)."], "structure": {"cell": {"a": 8.874, "b": 5.261, "c": 7.042}, "sites": [["Ba", "4c", 0.1874, 0.25, 0.1544], ["Be", "4c", 0.0539, 0.25, 0.6937], ["F", "4c", 0.1738, 0.25, 0.5361], ["F", "4c", 0.389, 0.25, 0.8715], ["F", "8d", 0.08, 0.0121, 0.8211]], "relaxed_in": "r²SCAN", "starting_structure": "a measured one from the Crystallography Open Database"}, "ground_state": {"method": "r²SCAN", "program": "dft", "energy_above_hull_meV_per_atom": 0, "magnetic_order": "none"}, "notes_on_the_results": {"notes": ["The static permittivity is too unsure to count as a result. A polar vibration, at 21 cm⁻¹, is too near zero to tell whether the crystal would distort, since for such a vibration a real frequency under 29 cm⁻¹ can't be told from an imaginary one. As calculated, the static permittivity would be 7.07 along a, 89.3 along b and 7.14 along c, with a mean of 34.5. The polar vibrations' mean frequency, weighted by what each adds and taken over inverse squares, is only roughly 22 cm⁻¹.", "The lowest optical vibration's kinetic energy is 80% F and 18% Ba, and the highest one's 81% Be and 19% F.", "The structure's symmetry forbids piezoelectricity."]}, "run_times": {"this_property": ["r²SCAN DFPT Γ-point phonons, permittivity and Born charges with their ground state (24 atoms, 36 k-points, further k-points of its own for the field's response): 48 s on 16 vCPUs (AMD EPYC)."]}}